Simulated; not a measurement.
{"formula": "C6H16Cl2N4O10", "space_group": "P2_1/c", "property": "refractive index and optical absorption", "method": {"name": "r²SCAN+rVV10 by independent particles, moved to HSE06's gap, without excitons, local fields, phonons or spin–orbit coupling", "program": "dft", "known_error": "In our tests on three crystals of molecules or rare-gas atoms the refractive index was 6 to 9% too high, partly because their relaxed cells are denser than the measured ones."}, "notes": ["The onsets rest on HSE06's gap, which is too narrow in such crystals, and leave out excitons, which lower a real edge and so take back much of that error, or reverse it. In our two tests, that gap lay 0.3 and 0.4 eV above the measured edge of absorption.", "The remaining notes are on the crystal's structure and ground state.", "In a crystal of molecules, the gap in r²SCAN+rVV10 was typically 35 to 45% narrower than by G₀W₀ in our tests."], "caution": "Some of these results are doubtful; see the notes after them.", "structure": {"cell": {"a": 8.295, "b": 7.508, "c": 13.518, "beta": 127.6}, "sites": [["C", "4e", 0.0788, 0.0754, 0.0269], ["C", "4e", 0.1676, 0.1354, 0.629], ["C", "4e", 0.356, 0.1507, 0.764], ["H", "4e", 0.0798, 0.6914, 0.4229], ["H", "4e", 0.0722, 0.0264, 0.6188], ["H", "4e", 0.2194, 0.1066, 0.5735], ["H", "4e", 0.2236, 0.0754, 0.8504], ["H", "4e", 0.2192, 0.2061, 0.3284], ["H", "4e", 0.4338, 0.1943, 0.9407], ["H", "4e", 0.4507, 0.2378, 0.2766], ["H", "4e", 0.4463, 0.0294, 0.7938], ["O", "4e", 0.1186, 0.5339, 0.8007], ["O", "4e", 0.2136, 0.7305, 0.7069], ["O", "4e", 0.2188, 0.0741, 0.0187], ["O", "4e", 0.3106, 0.7075, 0.4079], ["O", "4e", 0.4624, 0.5506, 0.8786], ["N", "4e", 0.0461, 0.2035, 0.0813], ["N", "4e", 0.3033, 0.1796, 0.8504], ["Cl", "4e", 0.278, 0.651, 0.8226]], "relaxed_in": "r²SCAN+rVV10", "starting_structure": "a measured one from the Crystallography Open Database"}, "values": {"refractive_index_at_long_wavelengths": 1.61, "electronic_permittivity": 2.58, "refractive_index_at_589_nm": 1.62, "refractive_index_at_589_nm_by_polarisation": {"at 55° from c": 1.58, "along b": 1.62, "at 17° from a": 1.66}, "birefringence_at_long_wavelengths": 0.067, "birefringence_at_589_nm": 0.072, "abbe_number": 61, "onset_of_direct_absorption_at_1_per_μm_eV": 5.88, "onset_above_band_gap_eV": 0.54, "onset_of_direct_absorption_at_10_per_μm_eV": 6.13, "direct_absorption_at_589_nm_per_μm": 0, "efficiency_of_an_ideal_solar_cell_0.5_μm_thick_by_direct_absorption_percent": 0.0}, "ground_state": {"method": "r²SCAN+rVV10", "program": "dft", "energy_above_hull_meV_per_atom": 547, "magnetic_order": "none"}, "notes_on_the_results": {"notes": ["Every transition is moved up by 1.32 eV, which makes the least direct gap 5.34 eV, as in HSE06. That is also its band gap.", "The transition across r²SCAN+rVV10's least direct gap, at Γ, is weak: its Kane energy 2|p|²/m is 0.01 eV, as a mean over polarisations. That is summed over the 2 transitions within about 0.03 eV of the lowest. The first transition at that point whose mean Kane energy is 1 eV or more lies 2.93 eV higher.", "Direct absorption that is under 1 per μm, but can still matter in a thick piece, begins at the least direct gap of 5.34 eV.", "Some polarisation reaches 1 per μm at 5.45 eV, but from 5.55 to 5.85 eV none does, and only at 5.95 eV do they all. The first polarisation lies at 16° from c and the last at 59° from c, 43° apart. In between, the strongest absorption falls back to 0.00 per μm, at 5.68 eV.", "Up to 12 eV, the mean ε₂, smoothed by 0.1 eV, has peaks of 2.4 at 6.2 eV, 0.33 at 6.9 eV, 1.3 at 8.5 eV and 3.1 at 10.0 eV.", "A weaker band lies below the main absorption, and the onset at 1 per μm may be either's.", "The remaining notes are on the crystal's structure and ground state.", "Its volume ends 6% smaller than in the measured structure from which it began. The calculation leaves out thermal and zero-point expansion."]}, "run_times": {"this_property": ["HSE06 single point with band energies (76 atoms, 8 k-points, bands at 4 k-points): 37 s on 16 vCPUs (Intel Xeon).", "r²SCAN+rVV10 single point with independent-particle optics (76 atoms, 24 k-points, 12-point k-mesh for the optics, 305 bands, k·p interpolation between the k-points): 76 s on 16 vCPUs (Intel Xeon).", "r²SCAN+rVV10 single point with independent-particle optics (76 atoms, 24 k-points, 1 k-point for the optics, 110 empty bands): 52 s on 16 vCPUs (Intel Xeon).", "Together these used 44 vCPU-minutes."]}}